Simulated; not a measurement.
{"formula": "Li8TaNb7O24", "space_group": "R3", "property": "barrier to an ion's migration", "of": {"ion": "Li", "charge": 1, "mechanism": "interstitial", "path": "the easiest"}, "method": {"name": "HSE06 in a supercell, on paths from nudged elastic bands in the learned potential PET-MAD", "program": "The DFT code, with UPET 0.3.1 and ASE 3.30 for the paths", "known_error": "In our tests on 21 barriers of charged defects in insulators, nearly all of them vacancies, HSE06 missed the measured one by 0.16 eV on average and was too low in 17, where r²SCAN missed by 0.13 eV."}, "notes": ["The barrier is the least energy, above the lowest form of one isolated interstitial, at which the hops that were found join into an endless path. The energy to make the interstitial, its binding to other defects, and zero-point motion are left out.", "The supercell has 80 atoms and repeats every 10.3 Å, with the crystal's lattice held. The interstitial is made by adding Li⁺, against a uniform background charge, so no polaron goes with it. The lattice is r²SCAN's, and HSE06's own could give another barrier. The potential has no notion of charge, so its own energies may be those of another charge.", "The potential's own values, the hops' lengths and the size corrections come from structures that the learned potential PET-MAD relaxed and DFT didn't. The potential was trained on r²SCAN, and has no notion of charge.", "Each energy has its own size correction, for the strain between the defect and its periodic copies, which the potential finds in a cell of 320 atoms.", "HSE06 samples the supercell's whole zone with one special k-point.", "Fixed settings of the search for hops, unless a run says otherwise: BFGS relaxes the defect's forms to 0.015 eV/Å or for 150 steps, whichever comes first. A band starts with 5 to 9 images between its ends, and has springs of 1 eV/Å² and the improved tangent. FIRE moves it to 0.3 eV/Å or for 25 steps, and then, with its top image climbing and looser limits for the others, to 0.04 eV/Å or for 80 steps. A band that passes a resting place is split there. A top image that hasn't settled is then moved on its own, by BFGS. A hop is given up if its ends relax to other places, if over 0.12 eV/Å is left on its top image, or if an atom jumps over 2.2 Å between images. In a larger cell BFGS relaxes each form and saddle to 0.01 eV/Å or for 110 steps, with a saddle kept from moving along its band. Any band still running 120 minutes into the search is stopped, and so is any relaxation at 180 minutes.", "Fixed settings of DFT's correction of a hop: it takes up to 10 quasi-Newton steps, which start from the potential's force constants and move no atom over 0.2 Å. They end once the next is predicted to change the energy by under 0.02 eV, or 0.06 after the last that is allowed, and that change is added. A saddle whose first forces reach 0.15 eV/Å (rms) is also tested by a step off it, if any step is left. HSE06 takes its own such steps after the semilocal functional's, from that one's geometry and force constants wherever it has settled the cell.", "The values leave out spin–orbit coupling.", "The remaining notes are on the crystal's structure and ground state.", "In a wide-gap oxide of Ti, V, Nb, Ta, Mo or W, the gap in r²SCAN is typically 0 to 15% below the measured edge of absorption, by our tests."], "caution": "Some of these results are doubtful; see the notes after them.", "structure": {"cell": {"a": 10.274, "c": 13.874}, "sites": [["Li", "3a", 0, 0, 0], ["Li", "3a", 0, 0, 0.4978], ["Li", "9b", 0.0001, 0.4999, 0.4984], ["Li", "9b", 0.1666, 0.8326, 0.3323], ["Ta", "3a", 0, 0, 0.7836], ["Nb", "3a", 0, 0, 0.2802], ["Nb", "9b", 0.0021, 0.5017, 0.281], ["Nb", "9b", 0.1666, 0.8334, 0.1135], ["O", "9b", 0.0222, 0.1717, 0.2171], ["O", "9b", 0.022, 0.3508, 0.7168], ["O", "9b", 0.0225, 0.6721, 0.2174], ["O", "9b", 0.0237, 0.8515, 0.7173], ["O", "9b", 0.1494, 0.4777, 0.217], ["O", "9b", 0.1497, 0.6719, 0.7173], ["O", "9b", 0.1616, 0.0185, 0.8834], ["O", "9b", 0.1615, 0.1445, 0.3839]], "relaxed_in": "r²SCAN", "starting_structure": "an ordered model of a disordered alloy, made by putting other elements into a structure from the Materials Project or the Crystallography Open Database and relaxing it with the learned potential PET-OMat"}, "values": {"barrier_eV": 0.76, "path_crosses_the_crystal": "in all three directions", "hops_calculated_in_DFT": [{"between": "form B and form C", "atoms_move_by_Å": [3.04, 1.63], "saddle_above_the_lowest_form_eV": 0.76}, {"between": "form A and form B", "atoms_move_by_Å": [3.03, 1.63], "saddle_above_the_lowest_form_eV": 0.76}, {"between": "form B and form C", "atoms_move_by_Å": [3.05, 1.63], "saddle_above_the_lowest_form_eV": 0.76}, {"between": "form A and form B", "atoms_move_by_Å": [3.04, 1.65], "saddle_above_the_lowest_form_eV": 0.76}, {"between": "form C and form D", "atoms_move_by_Å": [3.04, 1.62], "saddle_above_the_lowest_form_eV": 0.77}, {"between": "form B and form C", "atoms_move_by_Å": [3.04, 1.63], "saddle_above_the_lowest_form_eV": 0.78}, {"between": "form B and form C", "atoms_move_by_Å": [3.06, 1.63], "saddle_above_the_lowest_form_eV": 0.78}, {"between": "form C and form D", "atoms_move_by_Å": [3.04, 1.63], "saddle_above_the_lowest_form_eV": 0.79}], "energy_above_the_lowest_form_eV": {"form A": 0.0, "form B": 0.04, "form C": 0.06, "form D": 0.09}, "neighbours_of_the_ion_that_moves_farthest": {"at_the_limiting_saddle": "2 O at 1.71 to 1.76 Å, 3 more O at 2.01 to 2.47 Å and 4 Nb at 2.55 to 2.86 Å", "nearest_other_atom_there": "Li at 2.46 Å", "nearest_O_there_had_they_not_moved": "1.46 to 1.59 Å", "nearest_O_when_it_is_on_its_lattice_site": "6 at 2.05 to 2.25 Å"}, "size_correction_in_the_barrier_eV": -0.01, "by_the_learned_potential_alone": {"barrier_eV": 0.78, "energies_along_the_limiting_hop_without_size_correction_eV": [0.03, 0.27, 0.65, 0.8, 0.54, 0.22, 0.05], "limiting_hop_bows_by_Å": 0.1}}, "ground_state": {"method": "r²SCAN", "program": "dft", "energy_above_hull_meV_per_atom": 0, "magnetic_order": "none"}, "notes_on_the_results": {"notes": ["As the potential relaxes it, without DFT, the interstitial can rest in several forms. Form A is at (0.33, 0.67, 0.28), with 6 O at 2.02 to 2.11 Å and 1 Ta at 2.51 Å. Form B, which is 0.03 eV higher, is at (0.00, 0.50, 0.12), with 6 O at 2.02 to 2.12 Å and 1 Nb at 2.49 Å. Form C, which is 0.05 eV higher, is at (0.17, 0.33, 0.95), with 6 O at 2.02 to 2.12 Å and 1 Nb at 2.48 Å. Form D, which is 0.08 eV higher, is at (0.33, 0.67, 0.78), with 6 O at 2.01 to 2.11 Å and 1 Nb at 2.47 Å.", "For comparison, r²SCAN by the DFT code puts the limiting saddle 0.84 eV above the same form of the interstitial, with the same correction for the cell's size, where HSE06 has 0.76. The semilocal functional's forces were already small for the interstitial and the saddle, which it left as the potential had relaxed them.", "On the interstitial as the potential had relaxed it, HSE06 found forces of 0.28 eV/Å (rms), and took 1 step, which moved atoms by up to 0.04 Å. On the saddle as the potential had relaxed it, HSE06 found forces of 0.27 eV/Å (rms), and took 1 step, which moved atoms by up to 0.04 Å.", "In the supercell the potential has 0.79 eV for the saddle that limits its own easiest path, and on the same structures, with no atom moved, a second potential, PET-OMat, has 0.90 eV.", "The search follows a limited number of forms and hops, and can miss a lower path. Of 32 candidate hops, 9 were followed to a saddle, and 1 of those proved to be several hops in a row."]}, "run_times": {"this_property": ["HSE06 single point, 33 runs: from 19 s (40 atoms, 2×2×2 k-mesh) to 77 s (81 atoms, 1 k-point, charged cell) on 16 vCPUs, summing to 19 min.", "r²SCAN single point, 13 runs: from 12 s (40 atoms, 2×2×2 k-mesh) to 22 s (81 atoms, 1 k-point, charged cell) on 4 vCPUs, summing to 4.2 min.", "The learned potential PET-MAD, relaxations and nudged elastic bands for an interstitial's hops (81 atoms, at least 9 paths, minima and saddles relaxed again with 321 atoms): 27 min on 16 vCPUs (AMD EPYC).", "The learned potential PET-MAD, finite-difference Hessian to precondition DFT's steps, 12 runs (81 atoms): 63 s to 1.8 min each on 4 vCPUs (AMD EPYC), summing to 18 min.", "Together these used 14 vCPU-hours."]}}